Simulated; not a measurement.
{"formula": "TaWNi6", "space_group": "Pmm2", "property": "electric field gradients and quadrupole couplings", "method": {"name": "r²SCAN", "program": "our DFT code", "known_error": "In our tests on 74 crystals, 83 quadrupole couplings of various elements lay typically 10% from the measured ones, and within 25% four times in five, though small ones can be far off."}, "notes": ["The gradients are for atoms at rest. Vzz is the tensor's principal value of largest size. A coupling is the size of eQVzz/h, for the isotope's tabulated quadrupole moment Q (Stone, IAEA, INDC(NDS)-0833, 2021). A site's number counts its element's sites in the structure's order.", "Spin–orbit coupling is left out, which can move the gradients at and beside Ta and W. In our tests it moved some heavy elements' by next to nothing, and Bi's in Bi₂Se₃ by over half.", "The gradient at Ni1, Ni2, Ni3 and Ni4 is less sure than the known error says. In our repeats of gradients over 0.3 × 10²¹ V/m² that passed our other checks, our DFT code's and VASP's sizes differed by over a quarter at 17 of 48 sites of Ni and 12 of 44 of Ir, against 4% of all others.", "We haven't compared a gradient at W with measurement, so the known error doesn't cover it."], "caution": "Some of these results are doubtful; see the notes after them.", "structure": {"cell": {"a": 4.212, "b": 5.02, "c": 4.454}, "sites": [["Ta", "1a", 0, 0, 0], ["W", "1d", 0.5, 0.5, 0.3034], ["Ni", "1b", 0, 0.5, 0.987], ["Ni", "1c", 0.5, 0, 0.3304], ["Ni", "2g", 0, 0.2556, 0.4929], ["Ni", "2h", 0.5, 0.2535, 0.8096]], "relaxed_in": "r²SCAN", "starting_structure": "a calculated one, made by putting other elements into a structure from the Materials Project or the Crystallography Open Database and relaxing it with the learned potential PET-OMat"}, "values": {"sites": {"Ta": {"Vzz_1e21_V_per_m2": 8.63, "asymmetry": 0.16, "isotope": "181Ta", "quadrupole_coupling_size_MHz": 661, "highest_NQR_line_MHz": 141}, "W": {"Vzz_1e21_V_per_m2": 8.47, "asymmetry": 0.73}, "Ni1": {"Vzz_1e21_V_per_m2": 5.37, "asymmetry": 0.47, "Vzz_axis": "along b (towards a neighbouring Ta)", "isotope": "61Ni", "quadrupole_coupling_size_MHz": 21.0, "highest_NQR_line_MHz": 10.9}, "Ni2": {"Vzz_1e21_V_per_m2": 4.58, "asymmetry": 0.09, "Vzz_axis": "along b (towards a neighbouring W)", "isotope": "61Ni", "quadrupole_coupling_size_MHz": 18.0, "highest_NQR_line_MHz": 8.99}, "Ni3": {"Vzz_1e21_V_per_m2": 0.75, "asymmetry": 0.2, "Vzz_axis": "towards a neighbouring Ni", "isotope": "61Ni", "quadrupole_coupling_size_MHz": 2.95, "highest_NQR_line_MHz": 1.49}, "Ni4": {"Vzz_1e21_V_per_m2": 1.46, "asymmetry": 0.95, "Vzz_axis": "at 28° to its shortest bond (to Ni)", "isotope": "61Ni", "quadrupole_coupling_size_MHz": 5.73, "highest_NQR_line_MHz": 3.26}}}, "ground_state": {"method": "r²SCAN", "program": "our DFT code", "energy_above_hull_meV_per_atom": 0, "magnetic_order": "none"}, "notes_on_the_results": {"notes": ["By Löwdin's projections, Ni1's d orbitals hold 8.82 electrons, and dxy + dx²−y² − (dxz + dyz)/2 − dz² is +0.04, with z along the axis of Vzz; Ni2's d orbitals hold 8.81 electrons, and dxy + dx²−y² − (dxz + dyz)/2 − dz² is +0.12, with z along the axis of Vzz; Ni4's d orbitals hold 8.80 electrons, and dxy + dx²−y² − (dxz + dyz)/2 − dz² is +0.03, with z along the axis of Vzz. These counts move charge from anions to cations, so they compare only between sites with like neighbours, and to about 0.03 electron. A positive imbalance makes Vzz more positive, but uneven p orbitals, which aren't counted, often outweigh it.", "At Ta and W, a coarser mesh of k-points may change the gradient by up to a quarter, or by 0.04 × 10²¹ V/m² where it is small.", "Where the asymmetry is near 1, Vzz's sign and axis say little."]}, "run_times": {"this_property": ["Our DFT code, r²SCAN single point with electric field gradients, 2 runs (8 atoms): 32 s (1,980 k-points) and 64 s (4,004 k-points) on 16 vCPUs (AMD EPYC).", "Our DFT code, r²SCAN single point (8 atoms, 896 k-points): 89 s on 4 vCPUs (AMD EPYC).", "Together these used 32 vCPU-minutes."]}}